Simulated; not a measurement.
{"material": "P4/mmm CoPt(100) on Im-3m Ta(110)", "family": "joints between two conductors", "design": {"substrate": "Ta", "film": "CoPt", "fit": 1}, "method": "One abrupt interface between two stoichiometric slabs in vacuum, at 0 K, with the film strained to the substrate. Indices are on the axes of each space group's standard setting. Each crystal was relaxed beforehand in r²SCAN+rVV10 in VASP. The learned potential PET-MAD ranked its faces and endings, and with D3 chose the arrangement, and but for magnetic metals and some other magnets set the film's thinning and inner displacements and each slab's far face, which DFT holds as they are. r²SCAN+rVV10 in our DFT code (PAW, 480 eV, dipole correction) relaxed up to 6 Å on each side of the interface, and the same atoms of each slab alone, for up to three pairs of endings. The values are those of the pair with the highest work of separation less the cost of its two cuts, which is the potential's less what the bare slabs gain in DFT.", "check_against_measurements": {"summary": "The works were compared with published values for 30 pairs. The 6 pairs of solid elements, whose values rest on estimated surface energies, were 0.27 J/m² off (root mean square), but the 24 of a metal on a carbide, nitride or boride, mostly measured as liquid drops and then raised by 28% (the median by which the solid metals' calculated surface energies exceed their liquids' measured surface tensions), were 1.3 J/m² too high on average, and their differences hardly beat predicting none (1.15 against 1.26 J/m²). The work functions of 41 faces, nearly all of elements, were 0.31 eV off, and 0.11 eV too low on average. Works between other compounds, and the distance, are unchecked. About a fifth of the library was added after this comparison: most of its magnets, ordered alloys and semimetals, every crystal of over 24 atoms, and those with Pr, Nd or a noble gas.", "properties": {"work of separation": {"bar": "missed, with an error in a change of 1.18 J/m², against a bar of 0.45 and 1.44 for predicting no change", "least_change_taken_as_resolved": "1.45 J/m²"}, "contact potential": {"bar": "missed, with an error in a change of 0.41 eV, against a bar of 0.30 and 0.82 for predicting no change", "least_change_taken_as_resolved": "0.45 eV"}}}, "warnings": ["Nothing tests how far the two crystals would react in time, or whether this interface could be grown. Other faces, endings or oxygen contents can give very different values."], "substrate": {"formula": "Ta", "space_group": "Im-3m", "lattice_lengths_A": [3.294, 3.294, 3.294], "face": "(110)", "cells_in_the_ending": 1, "outer_planes_before_relaxing": "Ta, Ta at 2.3 Å", "bare_work_function_eV": 4.96}, "film": {"formula": "CoPt", "space_group": "P4/mmm", "lattice_lengths_A": [2.672, 2.672, 3.711], "face": "(100)", "cells_in_the_ending": 1, "outer_planes_before_relaxing": "Pt, Co at 1.3 Å, Pt at 2.7 Å", "on_the_relaxed_bare_face": "each element's outermost atom lies at a depth of 0.0 Å for Pt and 1.3 Å for Co", "note": "The lattice lengths are the unstrained crystal's, and the bare levels the strained film's.", "bare_work_function_eV": 4.73}, "fit": "3 cells of CoPt(100) on 4 of Ta(110), with [011] along [1-10], in 30.7 Å² and 50 atoms; the film is strained by +2.5% and +0.7% in the plane and −1.7% along its normal", "values": {"work_of_separation_J_per_m2": 5.63, "shortest_distance_across_A": 2.6, "contact_potential_eV": -0.23}, "standard_errors": {}, "definitions": {"work_of_separation_J_per_m2": "The energy to part the interface into two relaxed slabs, with the film still strained.", "shortest_distance_across_A": "The shortest distance between an atom of the substrate and one of the film.", "contact_potential_eV": "The film's work function less the substrate's, on the bare faces that join."}, "search": ["the learned potential PET-MAD, with D3's dispersion, relaxed 32 placings of 2 pairs of endings, and has a work of separation of 6.33 J/m² for this one", "CoPt ends, before relaxing and in one cell of its face, in Pt, Co at 1.3 Å, Pt at 2.7 Å", "CoPt's (100) is (110) on the fcc-like axes that are often used for it", "the potential has no spin, and was given Ni in place of Co", "in the search, ferromagnetic CoPt kept its bulk's structure throughout"], "other_endings": ["in the same DFT with CoPt ending in Co, Pt at 1.3 Å, Co at 2.7 Å, which ranks 0.37 J/m² behind: contact potential −0.41 eV and work of separation 4.91 J/m², with a bare work function of 4.55 eV for CoPt and Co–Ta nearest across (its joined cell's furthest atom, of Pt, moved 0.21 Å)"], "bonding": "shortest distance across 2.60 Å (Pt–Ta, the film's atom first); contacts within 1.17 times their covalent radii and 0.7 Å of both atoms' shortest: Pt–Ta 32.6 per nm² at 2.60–3.02 Å, Co–Ta 3.3 per nm² at 3.24 Å", "structure": {"cell_A": [[-3.804, 2.69, 0.0], [-3.804, -5.379, 0.0], [0.0, 0.0, 38.4]], "symbols": "Ta Ta Ta Ta Ta Ta Ta Ta Ta Ta Ta Ta Ta Ta Ta Ta Ta Ta Ta Ta Co Pt Co Pt Co Pt Co Pt Co Pt Co Pt Co Pt Co Pt Co Pt Co Pt Co Pt Co Pt Co Pt Co Pt Co Pt", "substrate_atoms": 20, "positions_from_the_learned_potential_A": [[-4.75, -2.69, 7.68], [-3.8, -1.35, 9.88], [-4.75, -2.69, 12.25], [-3.81, -1.35, 14.57], [-4.78, -2.64, 16.88], [-5.7, -0.0, 7.68], [-4.75, 1.34, 9.88], [-1.9, -2.69, 12.25], [-4.7, 1.39, 14.59], [-5.7, -0.0, 16.72], [-2.85, -0.0, 7.68], [-1.9, 1.34, 9.88], [-2.85, -0.0, 12.25], [-5.69, -4.03, 14.61], [-2.8, -0.06, 16.83], [-3.8, 2.69, 7.68], [-6.66, -1.35, 9.88], [0.0, 0.0, 12.25], [-2.89, -4.09, 14.6], [-3.78, 2.66, 17.18], [-2.49, -0.98, 30.72], [-4.4, 0.36, 29.41], [-2.49, -0.98, 28.1], [-4.4, 0.36, 26.78], [-2.49, -0.98, 25.47], [-4.4, 0.36, 24.16], [-2.49, -0.98, 22.85], [-4.4, 0.36, 21.53], [-2.49, -0.98, 20.22], [-4.4, 0.36, 18.91], [-5.03, -1.88, 30.72], [-3.13, -3.22, 29.41], [-5.03, -1.88, 28.1], [-3.13, -3.22, 26.78], [-5.03, -1.88, 25.47], [-3.13, -3.22, 24.16], [-5.03, -1.88, 22.85], [-3.13, -3.22, 21.53], [-5.03, -1.88, 20.22], [-3.13, -3.22, 18.91], [-3.76, 2.6, 30.72], [-1.86, 1.26, 29.41], [-3.76, 2.6, 28.1], [-1.86, 1.26, 26.78], [-3.76, 2.6, 25.47], [-1.86, 1.26, 24.16], [-3.76, 2.6, 22.85], [-1.86, 1.26, 21.53], [-3.76, 2.6, 20.22], [-1.86, 1.26, 18.91]], "relaxed_positions_A": [[-4.75, -2.69, 7.68], [-3.8, -1.35, 9.88], [-4.75, -2.69, 12.25], [-3.8, -1.35, 14.54], [-4.78, -2.65, 16.87], [-5.7, -0.0, 7.68], [-4.75, 1.34, 9.88], [-1.9, -2.69, 12.25], [-4.73, 1.38, 14.54], [-5.71, 0.0, 16.7], [-2.85, -0.0, 7.68], [-1.9, 1.34, 9.88], [-2.85, 0.0, 12.25], [-5.7, -4.03, 14.56], [-2.81, -0.04, 16.82], [-3.8, 2.69, 7.68], [-6.66, -1.35, 9.88], [0.0, 0.0, 12.25], [-2.87, -4.08, 14.54], [-3.79, 2.67, 17.03], [-2.5, -0.98, 30.79], [-4.4, 0.36, 29.47], [-2.5, -0.98, 28.16], [-4.4, 0.36, 26.85], [-2.5, -0.98, 25.53], [-4.4, 0.36, 24.22], [-2.51, -0.98, 22.88], [-4.41, 0.37, 21.57], [-2.54, -0.97, 20.3], [-4.43, 0.45, 18.91], [-5.03, -1.88, 30.79], [-3.13, -3.23, 29.47], [-5.03, -1.88, 28.16], [-3.13, -3.23, 26.85], [-5.03, -1.88, 25.53], [-3.13, -3.23, 24.22], [-5.03, -1.88, 22.88], [-3.12, -3.23, 21.57], [-4.97, -1.88, 20.3], [-3.1, -3.34, 18.91], [-3.77, 2.6, 30.79], [-1.86, 1.26, 29.47], [-3.77, 2.6, 28.16], [-1.86, 1.26, 26.85], [-3.77, 2.6, 25.53], [-1.86, 1.26, 24.22], [-3.77, 2.6, 22.88], [-1.86, 1.26, 21.56], [-3.79, 2.6, 20.27], [-1.87, 1.29, 18.9]], "largest_force_eV_per_A": 0.035}, "run_times": ["structure search with the learned potential PET-MAD and D3 (50 atoms): 106 s on 16 vCPUs (AMD EPYC).", "r²SCAN+rVV10 relaxation of a slab in our DFT code, 5 runs (20 to 50 atoms): 40 to 805 s each on 16 vCPUs (AMD EPYC).", "r²SCAN+rVV10 single point of a slab in our DFT code, 5 runs (20 to 50 atoms): 16 to 1,270 s each on 16 vCPUs (AMD EPYC, Intel Xeon)."]}